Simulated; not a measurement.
{"formula": "ZrVAs", "space_group": "P2_1/m", "property": "Bader charges", "method": {"name": "r²SCAN, with Bader's analysis of the density", "program": "our DFT code", "known_error": "In our tests on over 100 crystals, our DFT code's and VASP's mean charges of an element differed by 0.01 e in the median, and by about 0.3 e at most, in perchlorates, where our DFT code's match a calculation with all the electrons."}, "notes": ["A Bader charge is not an oxidation state: in a salt it's usually smaller, and in an alloy it also counts how the atoms share the space.", "Our own script averages the atoms' charges, and gives any maximum of the density on a bond between two like atoms of a non-metal or metalloid to those atoms.", "Electrons between the atoms, as in an electride, count as an atom's unless the density has a maximum there."], "caution": "The crystal's structure or ground state is in some doubt; see the notes after the results.", "values": {"mean_charges_e": {"Zr": 1.29, "V": 0.5, "As": -1.79}, "mean_basin_volumes_Å3": {"Zr": 15.1, "V": 13.2, "As": 21.9}}, "structure": {"cell": {"a": 6.955, "b": 3.596, "c": 12.033, "beta": 89.8}, "sites": [["Zr", "2e", 0.0409, 0.25, 0.3826], ["Zr", "2e", 0.1473, 0.25, 0.0873], ["Zr", "2e", 0.5408, 0.25, 0.2803], ["V", "2e", 0.1291, 0.25, 0.7966], ["V", "2e", 0.5069, 0.25, 0.9176], ["V", "2e", 0.6264, 0.25, 0.5409], ["As", "2e", 0.2559, 0.25, 0.5902], ["As", "2e", 0.7471, 0.25, 0.078], ["As", "2e", 0.7567, 0.25, 0.7491]], "relaxed_in": "r²SCAN", "starting_structure": "a calculated one from the Alexandria database"}, "ground_state": {"method": "r²SCAN", "program": "our DFT code", "energy_above_hull_meV_per_atom": 26, "magnetic_order": "antiferromagnetic"}, "notes_on_the_results": {"notes": ["The remaining notes are on the crystal's structure and ground state.", "The crystal lies 26 meV per atom above another structure of this formula, one from our own calculations in space group I4/mmm.", "Only some starts reach its moments, and DFT often gives such a metal moments that the real one lacks, so this one's may not be real."]}, "run_times": {"this_property": ["Our DFT code, r²SCAN single point with Bader charges (18 atoms, 280 k-points, spin-polarised): 4.4 min on 16 vCPUs (Intel Xeon)."]}}